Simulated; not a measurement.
{"formula": "Tl2CaMnCl6", "space_group": "R-3", "property": "magnetocrystalline anisotropy and orbital moments", "method": {"name": "r²SCAN with spin–orbit coupling, in the projected form, by second variation", "program": "dft", "known_error": "On insulators with first-row d³ or high-spin d⁵ ions in our tests, it missed the measured anisotropy by up to 0.35 meV per magnetic atom. On eight of those in the DFT code, second variation missed by up to 0.13 meV, which was half of that crystal's measured value, and gave the wrong sign for one with a tiny anisotropy. r²SCAN has no unique form for spins that can tilt. On 60 random magnets with small cells, in the DFT code but with older PAW data and coarser k-meshes, the spin–orbit part in its multicollinear form, which we trust less, differed from the projected form's by a median of 21%, and had the other sign for 6. In the projected form, second variation came within 10% of self-consistent runs for 56 of the 58 of those that had both."}, "notes": ["In the calculated order, spins are opposed in all of the Mn–Mn pairs at 7.15 Å and in none at 7.32 Å. The real crystal's pattern can be another.", "Spin–orbit coupling is added to the collinear state by second variation. In r²SCAN the spin moments within atomic spheres are Mn ±4.44 μB. This calculation leaves out the U, so its moments and gap differ from the ground state's. Without spin–orbit coupling, and on a rough k-mesh, the gap is about 3.7 eV.", "With so heavy an element, second variation can be a third off a self-consistent result.", "The anisotropy is for 0 K, and includes the dipolar energy. We haven't tested the orbital moments against measurements.", "The remaining notes are on the crystal's structure and ground state.", "In our tests on five chlorides and bromides, the gap in r²SCAN with a U was up to 1.5 eV too narrow.", "With spin–orbit coupling a gap in r²SCAN+U+rVV10 is usually too narrow, so it needn't be nearer the real one than the gap without.", "r²SCAN+U+rVV10 can choose the wrong magnetic order, or give one to a crystal that really has none."], "caution": "Some of these results are doubtful; see the notes after them.", "structure": {"cell": {"a": 7.323, "c": 17.309}, "sites": [["Tl", "6c", 0, 0, 0.2566], ["Ca", "3a", 0, 0, 0], ["Mn", "3b", 0, 0, 0.5], ["Cl", "18f", 0.0146, 0.442, 0.2491]], "relaxed_in": "r²SCAN+U+rVV10 (U = 1.7 eV on Mn)", "starting_structure": "a calculated one from the Alexandria database"}, "values": {"anisotropy_constant_MJ_per_m3": -0.029, "anisotropy_energy_meV_per_magnetic_atom": -0.048, "easy_plane_at_right_angles_to": "c", "direction_is_clear_of_the_known_error": false, "orbital_moments_μB": {"spins along c": {"Mn": 0.004}, "spins along a": {"Mn": 0.004}}}, "ground_state": {"method": "r²SCAN+U+rVV10", "program": "dft", "energy_above_hull_meV_per_atom": 19, "magnetic_order": "antiferromagnetic"}, "notes_on_the_results": {"notes": ["The spins come out lying in the plane at right angles to c. Along c they cost 0.048 meV per magnetic atom more, so K = −0.0286 MJ/m³. K is less than semilocal functionals usually miss by in an insulator, so which direction is easier isn't settled.", "In meV per magnetic atom, the energy along a less that along c is made of −0.0223 from spin–orbit coupling in second variation and −0.0255 from the dipolar fields between the atoms (without a sample's shape). Half the change in each element's spin–orbit energy is Tl −0.0107, Ca −0.0001, Mn −0.0126, Cl +0.0006. That splits what two elements cause together equally between them, and would add up to the first part if second order were exact.", "Orbital moments are means over a site's atoms, projected on orthogonalised (Löwdin) atomic orbitals, in second variation, and positive where parallel to the atom's spin.", "The dipolar part is summed over the spin density of the run without spin–orbit coupling. It leaves out each atom's field on itself, taking an atom to be all the points that lie nearest to it. With touching spheres as the atoms, it would be −0.0249 meV per magnetic atom, in place of −0.0255.", "In its projected form, r²SCAN sees the spin density only along the direction that is being tested, so a tilt of the spins away from that direction has no exchange field.", "The finest k-mesh has 200 points, with a smearing of 0.05 eV. The directions are compared by their free energies at that smearing. The PAW data and the cutoff, of 528 eV, are the defaults of the DFT code.", "The remaining notes are on the crystal's structure and ground state.", "The spins lie 7.2 Å or more apart and hardly couple, so they would be paramagnetic at all but the lowest temperatures."]}, "run_times": {"this_property": ["r²SCAN single point (20 atoms, 25 k-points, spin-polarised): 8 s on 8 vCPUs (Intel Xeon).", "NumPy and SciPy, dipolar sum over the spin density: 9 s on 8 vCPUs (Intel Xeon).", "r²SCAN single point with force-theorem magnetic anisotropy, continued from the converged state, 2 runs (20 atoms, 25 k-points, spin-polarised): 29 s and 92 s (200-point k-mesh for the non-self-consistent bands) on 8 vCPUs (Intel Xeon).", "Together these used 18 vCPU-minutes."]}}